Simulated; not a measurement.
{"formula": "Na3AgZr2Se6", "space_group": "C2/m", "property": "band gap", "method": {"name": "HSE06, without phonons or spin–orbit coupling, but for the values that name the coupling", "program": "dft", "known_error": "In our tests on nine compounds of Cu with an early transition metal, HSE06 was usually too wide, by 0.3 eV on average, and in two such oxides of Ag it was within 0.25."}, "notes": ["Coordinates of k are in the reciprocal axes of the conventional cell."], "structure": {"cell": {"a": 6.901, "b": 11.968, "c": 7.247, "beta": 108.62}, "sites": [["Na", "2a", 0, 0, 0], ["Na", "4g", 0, 0.3424, 0], ["Ag", "2d", 0, 0.5, 0.5], ["Zr", "4h", 0, 0.1687, 0.5], ["Se", "4i", 0.2198, 0, 0.7228], ["Se", "8j", 0.2462, 0.178, 0.2745]], "relaxed_in": "r²SCAN", "starting_structure": "a calculated one from the Alexandria database"}, "values": {"band_gap_eV": 1.74, "gap_type": "direct", "valence_top_at": "zone-boundary point k = (0, 1, 0)", "conduction_bottom_at": "zone-boundary point k = (0, 1, 0)", "least_direct_gap_eV": 1.74, "band_gap_with_spin_orbit_eV": 1.73}, "ground_state": {"method": "r²SCAN", "program": "dft", "energy_above_hull_meV_per_atom": 18, "band_gap_eV": 1.25, "magnetic_order": "none"}, "notes_on_the_results": {"notes": ["The gap with spin–orbit coupling is HSE06's, less the 0.01 eV that the coupling takes from the gap in r²SCAN on this structure."]}, "run_times": {"this_property": ["HSE06 single point with band energies (12 atoms, 4×4×4 k-mesh, bands at 2 k-points): 26 s on 16 vCPUs (AMD EPYC).", "r²SCAN+SOC single point with band energies (12 atoms, 36 k-points, with a search for the band edges over many further k-points): 14 s on 16 vCPUs (AMD EPYC).", "Together these used 11 vCPU-minutes.", "Of these, the runs added for a study of the band edges with spin–orbit coupling (methods run: r²SCAN+SOC) used 3.7 vCPU-minutes.", "A calculation may also rest on runs that weren't added for it."]}}